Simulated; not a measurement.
{"formula": "Cr2IrAl2B2", "space_group": "Cmmm", "property": "plasma frequency and Fermi velocity", "method": {"name": "r²SCAN", "program": "The DFT code and BoltzTraP2 26.3.1", "known_error": "In our tests on 28 metals, its plasma frequencies missed the measured ones by 13% in the median and were mostly too high, most of all in the magnets Fe and FeSn, at 1.7 and 2.6 times the measured."}, "notes": ["BoltzTraP2 interpolated the bands from 468 irreducible k-points. The sums over the Fermi surface are at 300 K, without spin–orbit coupling. The plasma frequency is Drude's, unscreened. All electrons are taken to have one mean free path λ, which isn't calculated. Correlations that make electrons heavier are left out.", "These are the figures of the magnetic order that is given, and can change much with that order.", "The remaining notes are on the crystal's structure and ground state.", "r²SCAN puts the magnetic metals Cr, Fe and Co too low in energy beside many of their compounds, so one that has been made can seem unstable, most of all where that element is among its competing phases."], "caution": "The crystal's structure or ground state is in some doubt; see the notes after the results.", "structure": {"cell": {"a": 2.935, "b": 16.908, "c": 2.955}, "sites": [["Cr", "4i", 0, 0.1841, 0], ["Ir", "2a", 0, 0, 0], ["Al", "4j", 0, 0.4113, 0.5], ["B", "4j", 0, 0.2789, 0.5]], "relaxed_in": "r²SCAN", "starting_structure": "a calculated one, made by putting other elements into a structure from the Materials Project or the Crystallography Open Database and relaxing it with the learned potential PET-OMat"}, "values": {"plasma_frequency_eV": 3.61, "rms_fermi_velocity_1e5_m_per_s": 4.37, "resistivity_times_mean_free_path_1e-16_ohm_m2": 18.3, "lowest_plasma_frequency_eV": 1.59, "highest_plasma_frequency_eV": 4.79, "resistivity_times_mean_free_path_along_best_axis_1e-16_ohm_m2": 10.6, "resistivity_times_mean_free_path_along_worst_axis_1e-16_ohm_m2": 64.8, "spin_polarisation_of_current_percent": -49}, "ground_state": {"method": "r²SCAN", "program": "dft", "energy_above_hull_meV_per_atom": 24, "magnetic_order": "ferromagnetic", "kind_of_order_is_decided_in_this_method": false}, "notes_on_the_results": {"notes": ["The plasma frequency is 4.79 eV along c, 3.68 along a and 1.59 along b, with a root mean square of 3.61.", "The resistivity times λ is 10.6 × 10⁻¹⁶ Ω m² along c, 18.6 along a and 64.8 along b, with a harmonic mean of 18.3.", "The mean plasma frequency is 1.82 eV for the majority spin and 3.11 eV for the minority spin, which add in squares. In these sums the two spins have 0.08 and 0.20 states per eV and atom, with root-mean-square velocities of 4.16 and 4.45 × 10⁵ m/s. With one relaxation time, the current's spin polarisation is 49%, in favour of the minority spin.", "The remaining notes are on the crystal's structure and ground state.", "The magnetic order is undecided, since the lowest states are too close to rank with confidence. DFT often gives a metal weak moments that the real one lacks, so this one's may not be real."]}, "run_times": {"this_property": ["r²SCAN single point with band energies, 3 runs (7 atoms, 1,440 k-points, spin-polarised): from 15 s (bands at 320 k-points) to 18 s (bands at 468 k-points) on 16 vCPUs (AMD EPYC), summing to 49 s.", "BoltzTraP2, band interpolation and Boltzmann transport, 2 runs (7 atoms, 8 bands): 10 s (238 irreducible k-points) and 12 s (468 irreducible k-points) on 4 vCPUs (AMD EPYC).", "Together these used 15 vCPU-minutes."]}}